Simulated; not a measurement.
{"formula": "Sc2Ni3IrGe4", "space_group": "P-4m2", "property": "electric field gradients and quadrupole couplings", "method": {"name": "r²SCAN", "program": "our DFT code", "known_error": "These runs use's own PAW data, which differ from the ground state's."}, "notes": ["The gradients are for atoms at rest. Vzz is the tensor's principal value of largest size. A coupling is the size of eQVzz/h, for the isotope's tabulated quadrupole moment Q (Stone, IAEA, INDC(NDS)-0833, 2021). A site's number counts its element's sites in the structure's order.", "Spin–orbit coupling is left out, which can move the gradients at and beside Ir. In our tests it moved some heavy elements' by next to nothing, and Bi's in Bi₂Se₃ by over half."], "caution": "Some of these results are doubtful; see the notes after them.", "values": {"sites": {"Sc": {"Vzz_1e21_V_per_m2": 1.3, "asymmetry": 0.01, "isotope": "45Sc", "quadrupole_coupling_size_MHz": 6.9, "highest_NQR_line_MHz": 1.48}, "Ni1": {"Vzz_1e21_V_per_m2": -1.66, "asymmetry": 0.0, "isotope": "61Ni", "quadrupole_coupling_size_MHz": 6.49, "highest_NQR_line_MHz": 3.24}, "Ni2": {"Vzz_1e21_V_per_m2": -1.4, "asymmetry": 0.7, "isotope": "61Ni", "quadrupole_coupling_size_MHz": 5.5, "highest_NQR_line_MHz": 2.97}, "Ir": {"Vzz_1e21_V_per_m2": -4.41, "asymmetry": 0.0, "Vzz_axis": "along c", "isotope": "191Ir", "quadrupole_coupling_size_MHz": 87.0, "highest_NQR_line_MHz": 43.5}, "Ge1": {"Vzz_1e21_V_per_m2": -7.63, "asymmetry": 0.0, "isotope": "73Ge", "quadrupole_coupling_size_MHz": 36.2, "highest_NQR_line_MHz": 6.03}, "Ge2": {"Vzz_1e21_V_per_m2": -7.28, "asymmetry": 0.0, "isotope": "73Ge", "quadrupole_coupling_size_MHz": 34.5, "highest_NQR_line_MHz": 5.75}, "Ge3": {"Vzz_1e21_V_per_m2": 5.65, "asymmetry": 0.96, "isotope": "73Ge", "quadrupole_coupling_size_MHz": 26.8, "highest_NQR_line_MHz": 4.11}}}, "structure": {"cell": {"a": 3.897, "c": 9.983}, "sites": [["Sc", "2g", 0, 0.5, 0.2539], ["Ni", "1a", 0, 0, 0], ["Ni", "2g", 0, 0.5, 0.6299], ["Ir", "1b", 0.5, 0.5, 0], ["Ge", "1c", 0.5, 0.5, 0.5], ["Ge", "1d", 0, 0, 0.5], ["Ge", "2g", 0, 0.5, 0.8552]], "relaxed_in": "r²SCAN", "starting_structure": "a guess, made by putting other elements into a known structure and scaling its cell"}, "ground_state": {"method": "r²SCAN", "program": "our DFT code", "energy_above_hull_meV_per_atom": 55, "magnetic_order": "none"}, "notes_on_the_results": {"notes": ["By Löwdin's projections in our DFT code, Ir's d orbitals hold 8.12 electrons, and dxy + dx²−y² − (dxz + dyz)/2 − dz² is −0.03, with z along the axis of Vzz. These counts move charge from anions to cations, so they compare only between sites with like neighbours, and to about 0.03 electron. A positive imbalance makes Vzz more positive, but uneven p orbitals, which aren't counted, often outweigh it.", "The gradient at Ir is less sure than the known error says.", "The gradient at Ni1 and Ni2 is less sure than the known error says. In our repeats of gradients over 0.3 × 10²¹ V/m² that passed our other checks, our DFT code's and VASP's sizes differed by over a quarter at 17 of 48 sites of Ni, against 4% of the sites of most other elements.", "At Sc, Ni1, Ni2, Ge1, Ge2 and Ge3, a coarser mesh of k-points may change the gradient by up to a quarter, or by 0.04 × 10²¹ V/m² where it is small.", "Where the asymmetry is near 1, Vzz's sign and axis say little."]}, "run_times": {"this_property": ["Our DFT code, r²SCAN single point with electric field gradients (10 atoms, 2,700 k-points): 3.8 min on 4 vCPUs (Intel Xeon).", "Our DFT code, r²SCAN single point with electric field gradients on a coarser k-mesh as a check (10 atoms, 1,280 k-points): 73 s on 4 vCPUs (Intel Xeon).", "Our DFT code, r²SCAN single point (10 atoms, 588 k-points): 49 s on 4 vCPUs (AMD EPYC).", "Together these used 23 vCPU-minutes."]}}